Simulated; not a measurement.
{"formula": "KLiCuBr3", "space_group": "C2/m", "property": "spin–orbit splittings at the band edges", "method": {"name": "r²SCAN with spin–orbit coupling", "program": "dft", "known_error": "In our tests on 11 semiconductors with no atom heavier than tellurium, r²SCAN's split-off energies were typically 5% under the measured ones (in Carrier and Wei, arXiv:cond-mat/0403409), while its gaps are usually too narrow, and its spin splittings have had only one test against measurement (Sakano et al., arXiv:1205.3005)."}, "notes": ["The bands, and so the gap, were made self-consistent with spin–orbit coupling, with no atom moved.", "The crystal has an inversion, which with time reversal keeps every level twofold, so no band's spins are split.", "Coordinates of k are in the reciprocal axes of the conventional cell.", "The remaining notes are on the crystal's structure and ground state.", "r²SCAN binds monovalent Cu in halides too weakly against divalent Cu and the metal, by 0.3 to 0.5 eV for each Cu atom in our tests against measurement. So it makes the real CuCl, CuBr and CuI unstable, and halides with less Cu too stable.", "r²SCAN+rVV10 puts Cu's and Ag's filled d levels too high, so such a compound's gap is typically 1 to 2 eV too narrow, and can close."], "values": {"r²SCAN_gap_without_the_coupling_eV": 2.3, "r²SCAN_gap_with_the_coupling_eV": 2.29, "valence_top_at": "near k = (1, 0.25, −0.5)", "conduction_bottom_at": "Γ", "valence_spin_splitting_meV": 0, "valence_spin_splitting_coefficient_α_eV_Å": 0, "conduction_spin_splitting_meV": 0, "conduction_spin_splitting_coefficient_α_eV_Å": 0}, "structure": {"cell": {"a": 10.835, "b": 8.286, "c": 8.05, "beta": 109}, "sites": [["K", "4i", 0.1853, 0, 0.6289], ["Li", "4i", 0.4256, 0, 0.2313], ["Cu", "4g", 0, 0.154, 0], ["Br", "4i", 0.2079, 0, 0.0277], ["Br", "8j", 0.0579, 0.258, 0.298]], "relaxed_in": "r²SCAN+rVV10", "starting_structure": "a calculated one from the Alexandria database"}, "ground_state": {"method": "r²SCAN+rVV10", "program": "dft", "energy_above_hull_meV_per_atom": 96, "magnetic_order": "none"}, "notes_on_the_results": {"notes": ["Without the coupling, neither edge is a threefold level that lies clear of the other bands, so no split-off energy is given."]}, "run_times": {"this_property": ["r²SCAN single point (12 atoms, 30 k-points): 12 s on 4 vCPUs (Intel Xeon).", "r²SCAN single point (12 atoms, 147 k-points): 7 s on 16 vCPUs (Intel Xeon).", "r²SCAN single point with band energies (12 atoms, 30 k-points, bands at 76 k-points): 11 s on 16 vCPUs (Intel Xeon).", "r²SCAN single point with band energies, 2 runs (12 atoms, 30 k-points): 15 s (bands at 15 k-points) and 20 s (bands at 31 k-points) on 4 vCPUs (Intel Xeon).", "r²SCAN+SOC single point with band energies (12 atoms, 30 k-points, with a search for the band edges over many further k-points): 16 s on 16 vCPUs (Intel Xeon).", "Together these used 12 vCPU-minutes."]}}